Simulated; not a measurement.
{"material": "Im-3m Ta(100) on P4/mmm TiAlN₂(001) [rock salt (100)]", "family": "joints between two conductors", "design": {"substrate": "TiAlN2", "film": "Ta", "fit": 1}, "method": "One abrupt interface between two stoichiometric slabs in vacuum, at 0 K, with the film strained to the substrate. Indices are on the axes of each space group's standard setting. Each crystal was relaxed beforehand in r²SCAN+rVV10 in VASP. The learned potential PET-MAD ranked its faces and endings, and with D3 chose the arrangement, and but for magnetic metals and some other magnets set the film's thinning and inner displacements and each slab's far face, which DFT holds as they are. r²SCAN+rVV10 in our DFT code (PAW, 480 eV, dipole correction) relaxed up to 6 Å on each side of the interface, and the same atoms of each slab alone, for up to three pairs of endings. The values are those of the pair with the highest work of separation less the cost of its two cuts, which is the potential's less what the bare slabs gain in DFT.", "check_against_measurements": {"summary": "The works were compared with published values for 30 pairs. The 6 pairs of solid elements, whose values rest on estimated surface energies, were 0.27 J/m² off (root mean square), but the 24 of a metal on a carbide, nitride or boride, mostly measured as liquid drops and then raised by 28% (the median by which the solid metals' calculated surface energies exceed their liquids' measured surface tensions), were 1.3 J/m² too high on average, and their differences hardly beat predicting none (1.15 against 1.26 J/m²). The work functions of 41 faces, nearly all of elements, were 0.31 eV off, and 0.11 eV too low on average. Works between other compounds, and the distance, are unchecked. About a fifth of the library was added after this comparison: most of its magnets, ordered alloys and semimetals, every crystal of over 24 atoms, and those with Pr, Nd or a noble gas.", "properties": {"work of separation": {"bar": "missed, with an error in a change of 1.18 J/m², against a bar of 0.45 and 1.44 for predicting no change", "least_change_taken_as_resolved": "1.45 J/m²"}, "contact potential": {"bar": "missed, with an error in a change of 0.41 eV, against a bar of 0.30 and 0.82 for predicting no change", "least_change_taken_as_resolved": "0.45 eV"}}}, "warnings": ["Under this face, TiAlN₂'s ordered cell has planes with unlike shares of Al and Ti, where a random alloy's are alike. So its bare levels and the values belong to this ordering and ending, and needn't be the alloy's.", "TiAlN₂ is a small ordered cell, which stands for a crystal whose mixed atoms are usually disordered.", "Nothing tests how far the two crystals would react in time, or whether this interface could be grown. Other faces, endings or oxygen contents can give very different values."], "substrate": {"formula": "TiAlN2", "space_group": "P4/mmm", "lattice_lengths_A": [2.923, 2.923, 4.207], "face": "(001)", "cells_in_the_ending": 1, "outer_planes_before_relaxing": "TiN, AlN at 2.1 Å", "on_the_relaxed_bare_face": "each element's outermost atom lies at a depth of 0.0 Å for N, 0.0 Å for Ti and 2.1 Å for Al", "bare_work_function_eV": 1.65}, "film": {"formula": "Ta", "space_group": "Im-3m", "lattice_lengths_A": [3.294, 3.294, 3.294], "face": "(100)", "cells_in_the_ending": 1, "outer_planes_before_relaxing": "Ta, Ta at 1.6 Å", "note": "The lattice lengths are the unstrained crystal's, and the bare levels the strained film's.", "bare_work_function_eV": 4.0}, "fit": "4 cells of Ta(100) on 5 of TiAlN₂(001), with [010] along [120], in 42.7 Å² and 88 atoms; the film is strained by −0.8% and −0.8% in the plane and +1.2% along its normal", "values": {"work_of_separation_J_per_m2": 3.23, "shortest_distance_across_A": 2.34, "contact_potential_eV": 2.36}, "standard_errors": {}, "definitions": {"work_of_separation_J_per_m2": "The energy to part the interface into two relaxed slabs, with the film still strained.", "shortest_distance_across_A": "The shortest distance between an atom of the substrate and one of the film.", "contact_potential_eV": "The film's work function less the substrate's, on the bare faces that join."}, "search": ["the learned potential PET-MAD, with D3's dispersion, relaxed 32 placings of 2 pairs of endings, and has a work of separation of 3.23 J/m² for this one", "TiAlN₂ ends, before relaxing and in one cell of its face, in TiN, AlN at 2.1 Å", "TiAlN₂'s indices are on its ordered cell's axes, and its (001) is the (100) face of its parent rock salt"], "other_endings": ["in the same DFT with TiAlN₂ ending in AlN, TiN at 2.1 Å, which ranks 0.60 J/m² behind: contact potential +1.43 eV and work of separation 2.62 J/m², with a bare work function of 2.58 eV for TiAlN₂ and Ta–N nearest across (its joined cell's furthest atom, of Al, moved 0.61 Å)"], "bonding": "shortest distance across 2.34 Å (Ta–N, the film's atom first); contacts within 1.17 times their covalent radii and 0.7 Å of both atoms' shortest: Ta–N 9.4 per nm² at 2.34 Å, Ta–Ti 30.4 per nm² at 2.62–3.52 Å", "structure": {"cell_A": [[2.923, 5.847, 0.0], [-5.847, 2.923, 0.0], [0.0, 0.0, 35.84]], "symbols": "Al N Ti N Al N Ti N Al N Ti N Al N Ti N Al N Ti N Al N Ti N Al N Ti N Al N Ti N Al N Ti N Al N Ti N Al N Ti N Al N Ti N Al N Ti N Al N Ti N Al N Ti N Ta Ta Ta Ta Ta Ta Ta Ta Ta Ta Ta Ta Ta Ta Ta Ta Ta Ta Ta Ta Ta Ta Ta Ta Ta Ta Ta Ta", "substrate_atoms": 60, "positions_from_the_learned_potential_A": [[-2.92, 2.93, 6.69], [-1.47, 4.39, 6.61], [-1.46, 4.38, 8.77], [-2.92, 2.92, 8.77], [-2.92, 2.92, 10.85], [-1.46, 4.39, 10.85], [-1.47, 4.39, 12.94], [-2.92, 2.92, 12.91], [-2.93, 2.91, 15.07], [-1.48, 4.41, 14.98], [-1.47, 4.35, 17.13], [-2.91, 2.91, 17.06], [-2.92, 5.85, 6.69], [-1.47, 7.31, 6.61], [-1.46, 7.31, 8.77], [-2.92, 5.85, 8.77], [-2.92, 5.85, 10.85], [-1.46, 7.31, 10.85], [-1.46, 7.31, 12.94], [-2.92, 5.85, 12.91], [-2.91, 5.86, 15.06], [-1.46, 7.31, 15.02], [-1.46, 7.31, 17.34], [-2.94, 5.86, 17.06], [-0.0, 0.0, 6.69], [-4.39, 4.39, 6.61], [-4.39, 4.38, 8.77], [2.92, 5.85, 8.77], [0.0, 0.0, 10.85], [-4.39, 4.39, 10.85], [-4.38, 4.37, 12.94], [-5.84, 2.92, 12.91], [-5.83, 2.91, 15.06], [-4.36, 4.36, 14.98], [-4.37, 4.42, 17.13], [-5.83, 2.94, 17.06], [-0.0, 2.93, 6.69], [1.46, 4.39, 6.61], [1.46, 4.38, 8.77], [-0.0, 2.92, 8.77], [0.0, 2.92, 10.85], [1.46, 4.39, 10.85], [1.47, 4.39, 12.94], [0.0, 2.92, 12.92], [0.0, 2.92, 14.96], [1.49, 4.41, 14.98], [1.43, 4.39, 17.13], [0.0, 2.92, 16.83], [-0.0, 5.85, 6.69], [-1.47, 1.46, 6.61], [-1.46, 1.46, 8.77], [-0.0, 5.85, 8.77], [0.0, 5.85, 10.85], [-1.46, 1.46, 10.85], [-1.47, 1.45, 12.94], [-0.0, 5.84, 12.91], [-0.01, 5.86, 15.06], [-1.49, 1.44, 14.98], [-1.42, 1.45, 17.13], [-0.01, 5.83, 17.06], [-2.2, 2.19, 29.23], [-0.01, 2.92, 27.77], [-2.2, 2.19, 26.09], [-0.0, 2.92, 24.4], [-2.2, 2.22, 22.77], [0.0, 2.92, 21.03], [-2.39, 2.63, 19.31], [-0.74, 5.11, 29.23], [1.46, 5.84, 27.77], [-0.73, 5.11, 26.09], [1.46, 5.84, 24.4], [-0.7, 5.12, 22.77], [1.46, 5.84, 21.17], [-0.29, 5.31, 19.3], [-5.12, 3.65, 29.23], [-2.93, 4.38, 27.77], [-5.12, 3.65, 26.09], [-2.92, 4.38, 24.4], [-5.15, 3.64, 22.77], [-2.93, 4.38, 21.18], [-5.56, 3.45, 19.31], [-3.66, 6.57, 29.23], [-1.47, 7.3, 27.77], [-3.66, 6.57, 26.09], [-1.46, 7.31, 24.4], [-3.64, 6.54, 22.77], [-1.46, 7.31, 20.95], [-3.45, 6.13, 19.31]], "relaxed_positions_A": [[-2.92, 2.93, 6.69], [-1.47, 4.39, 6.61], [-1.46, 4.38, 8.77], [-2.92, 2.92, 8.77], [-2.92, 2.92, 10.85], [-1.46, 4.39, 10.85], [-1.48, 4.4, 12.96], [-2.92, 2.92, 12.91], [-2.93, 2.9, 15.12], [-1.49, 4.41, 15.0], [-1.47, 4.35, 17.24], [-2.91, 2.9, 17.11], [-2.92, 5.85, 6.69], [-1.47, 7.31, 6.61], [-1.46, 7.31, 8.77], [-2.92, 5.85, 8.77], [-2.92, 5.85, 10.85], [-1.46, 7.31, 10.85], [-1.46, 7.31, 12.95], [-2.93, 5.85, 12.91], [-2.91, 5.87, 15.12], [-1.46, 7.31, 15.04], [-1.46, 7.31, 17.46], [-2.94, 5.87, 17.11], [-0.0, 0.0, 6.69], [-4.39, 4.39, 6.61], [-4.39, 4.38, 8.77], [2.92, 5.85, 8.77], [0.0, 0.0, 10.85], [-4.39, 4.39, 10.85], [-4.37, 4.37, 12.96], [-5.84, 2.93, 12.91], [-5.82, 2.91, 15.12], [-4.36, 4.36, 15.0], [-4.37, 4.42, 17.24], [-5.83, 2.94, 17.11], [-0.0, 2.93, 6.69], [1.46, 4.39, 6.61], [1.46, 4.38, 8.77], [-0.0, 2.92, 8.77], [0.0, 2.92, 10.85], [1.46, 4.39, 10.85], [1.48, 4.4, 12.96], [0.0, 2.92, 12.94], [0.0, 2.92, 15.0], [1.49, 4.41, 15.0], [1.42, 4.4, 17.24], [0.0, 2.92, 16.85], [-0.0, 5.85, 6.69], [-1.47, 1.46, 6.61], [-1.46, 1.46, 8.77], [-0.0, 5.85, 8.77], [0.0, 5.85, 10.85], [-1.46, 1.46, 10.85], [-1.48, 1.45, 12.96], [-0.0, 5.84, 12.91], [-0.02, 5.85, 15.12], [-1.49, 1.44, 15.0], [-1.42, 1.45, 17.24], [-0.02, 5.83, 17.11], [-2.2, 2.19, 29.25], [-0.01, 2.92, 27.78], [-2.2, 2.19, 26.11], [-0.0, 2.92, 24.41], [-2.2, 2.22, 22.77], [-0.0, 2.92, 21.04], [-2.4, 2.61, 19.37], [-0.74, 5.11, 29.25], [1.46, 5.84, 27.78], [-0.73, 5.11, 26.11], [1.46, 5.85, 24.41], [-0.7, 5.12, 22.77], [1.46, 5.85, 21.19], [-0.31, 5.32, 19.37], [-5.12, 3.65, 29.25], [-2.93, 4.38, 27.78], [-5.12, 3.65, 26.11], [-2.92, 4.38, 24.41], [-5.15, 3.65, 22.77], [-2.93, 4.38, 21.19], [-5.53, 3.45, 19.37], [-3.66, 6.57, 29.25], [-1.47, 7.3, 27.78], [-3.66, 6.57, 26.11], [-1.46, 7.31, 24.41], [-3.65, 6.54, 22.77], [-1.46, 7.31, 20.98], [-3.45, 6.16, 19.37]], "largest_force_eV_per_A": 0.044}, "run_times": ["structure search with the learned potential PET-MAD and D3 (88 atoms): 142 s on 16 vCPUs (AMD EPYC).", "r²SCAN+rVV10 relaxation of a slab in our DFT code, 5 runs (28 to 88 atoms): 29 to 239 s each on 16 vCPUs (AMD EPYC).", "r²SCAN+rVV10 single point of a slab in our DFT code, 5 runs (28 to 88 atoms): 18 to 166 s each on 16 vCPUs (AMD EPYC)."]}